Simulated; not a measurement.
{"molecule": "ZrCl3(NH2)", "what": "How amidotrichlorozirconium ionises, takes up an electron and breaks into ions, in the gas", "formula": "H2Cl3NZr", "ligands": {"NH2": "amido"}, "about": "Each species is calculated as one molecule in vacuum, in its lowest form found. Molecules are chosen to fill series, and some have never been made.", "series": ["The ions of MCl3(NH2), in the gas", "The ions of ZrCl3X, in the gas", "The ions of ZrClₙ(NH2), in the gas", "The ions of ZrCl₄₋ₙ(NH2)ₙ, in the gas", "Ions by the loss of Cl from MCl3(NH2), in the gas", "Ions by the loss of Cl from ZrCl3X, in the gas", "Ions by the loss of Cl from ZrClₙ(NH2), in the gas", "Ions by the loss of Cl from ZrCl₄₋ₙ(NH2)ₙ, in the gas", "Ions by the loss of NH2 from MCl3(NH2), in the gas", "Ions by the loss of X from ZrCl3X, in the gas", "Ions by the loss of NH2 from ZrClₙ(NH2), in the gas", "Ions by the loss of NH2 from ZrCl₄₋ₙ(NH2)ₙ, in the gas"], "method": {"program": "PySCF 2.15.1, with density fitting. Our own code converges most of its orbitals, by direct minimisation, moves the atoms, and does some of its sums in a faster order.", "structures": "Relaxed in ωB97X-D3(BJ) and def2-TZVP (def2-SVP on C and H past 12 atoms), with core potentials beyond Kr, and with diffuse s and p functions for an anion. Differences of its forces gave the harmonic vibrations. Hirshfeld's charges and spins rest on spherical, spin-restricted Hartree–Fock atoms in their ground configurations, with fractional fillings.", "search": "A neutral's shapes, conformers and spins were searched with the learned potential OrbMol-v2, and then with DFT. Each ion was relaxed in its likely spins, first in def2-SVP, from the neutral's structure, from forms that the potential proposed and, with up to 8 atoms, from stretched and bent ones. It's the lowest form that any start reached, even if its bonds changed. Other isomers weren't searched for, and may lie lower.", "energies": "Differences of single points on those structures, with all electrons and scalar relativity (X2C), in x2c-TZVPPall with diffuse s, p and d functions (on H, x2c-TZVPall with a diffuse s). Each electronic state is the lowest found in ωB97X-D3(BJ), and the other methods start from it. Open shells are unrestricted, and so is a singlet where that was found to lower it. The main method is ωB97M-V, whose VV10 term is added after convergence, and B2GP-PLYP is a double hybrid. Each species has the spin that is lowest in ωB97M-V, unless all three other functionals put another lower. PBE0, and r²SCAN more so, tend to spread a hole or an extra electron too widely, which makes such ions too stable. An anion counts only if it holds its electron, in ωB97M-V and at its own structure, since the energy of one that doesn't depends on the basis.", "CCSD(T)": "On BHandHLYP's determinant of the same state, in x2c-QZVPPall with diffuse s to f functions (on H, x2c-TZVPPall with diffuse s and p). The empty orbitals are cut to the natural ones with fillings over about 10⁻⁴, and MP2 adds the rest. The valence is correlated, with the outer core of groups 1 to 12 and the filled d shell of groups 13 and 14. It isn't extrapolated to a complete basis.", "shared_terms": "Every method's value includes the same spin–orbit shift, from two-component X2C with Boettger's screening, in a split-valence basis, with 30% exact and 70% non-collinear Slater exchange, whose spin part is scaled where a transition metal's spin would otherwise change. In tests that scaling itself lowered a state by up to 0.14 eV (2% of an ionisation energy), and which states had it isn't recorded. The shift can also miss much of a degenerate level's lowering, which matters most in small radicals of heavy metals. Adiabatic values and thresholds are for 0 K, with the same unscaled zero-point energies. Vertical ones have none. An affinity is positive where the anion lies below the neutral.", "neutrals_whose_search_was_refined_in_PBE0-D3(BJ)_in_dft": ["ZrCl3(NH2)", "ZrCl2(NH2)", "ZrCl3", "NH2"]}, "checks_against_measurements": ["On 24 measured vertical ionisation energies of transition metals' compounds (d⁰ and d¹⁰ halides and oxides, metallocenes and two carbonyls), ωB97M-V is off by a mean of 0.22 eV (2.3%), which passes the limit of 5% that was set beforehand, as do its trends. It had no case like this one, so this counts as unchecked.", "On 23 measured adiabatic ionisation energies of transition metals' compounds (small oxides, carbonyls, Cp compounds and three monofluorides), ωB97M-V is off by a mean of 0.22 eV (2.9%), which passes the limit of 5% that was set beforehand, as do its trends. It had no case like this one, so this counts as unchecked.", "On 36 measured adiabatic electron affinities of transition metals' compounds (mostly oxides and carbonyls, with only two halides), ωB97M-V is off by a mean of 0.20 eV (9.8%), which passes the limit of 12% that was set beforehand, as do its trends. It had no case like this one, so this counts as unchecked.", "On 14 measured vertical detachment energies (two thirds of them of metal halides' closed-shell anions), ωB97M-V is off by a mean of 0.13 eV (2.7%), but that is too few to judge. It gave no value for 1 more. Its mean signed error is -2.0%, and its largest is 0.22 eV. Its differences between related molecules are 17% off, and 5 of the 5 that are clearly not zero have the right sign. The other methods' mean errors are PBE0-D3(BJ) 11.1% on 14, r²SCAN-D4 15.0% on 14, B2GP-PLYP-D3(BJ) 5.4% on 14, CCSD(T) 1.2% on 14.", "On 16 measured thresholds of dissociative ionisation (of halomethanes, three hydrides and three carbonyls), ωB97M-V is off by a mean of 0.25 eV (2.1%), which passes the limit of 3% that was set beforehand, as do its trends. It had no case like this one, so this counts as unchecked.", "Vertical affinities and the other thresholds have no check of their own."], "check_of_the_search": "120 of these molecules, of up to 25 atoms, were drawn at random and calculated again from other starts, with twice the search. Of 63 main-group ones, 59 kept their ionisation energies and adiabatic affinity within 0.05 eV (about 0.5% of an ionisation energy), and in 1 a value changed by over 0.2 eV or only one search found the ion. Of 57 with a transition metal, 54 kept their ionisation energies and adiabatic affinity within 0.05 eV (about 0.5% of an ionisation energy), and in none a value changed by over 0.2 eV or only one search found the ion.", "check_in_a_second_code": "Psi4 1.11 repeated ωB97M-V's single points for 56 small molecules drawn at random, from its own first guess and with no search for the electronic state. Of 99 adiabatic ionisation energies and affinities, 88 agree within 0.02 eV (about 0.2% of an ionisation energy, or 1% of an affinity), and 9 differ by over 0.1 eV. In 8 of those Psi4's total energies are the higher, as they would be if it stopped in a higher state. The median difference is 0.3 meV. ", "doubts": ["Some of these results are doubtful; see the notes after them."], "ionisation": {"vertical_ionisation_energy": {"eV": {"ωB97M-V": 10.49, "PBE0-D3(BJ)": 10.22, "r²SCAN-D4": 10.02, "B2GP-PLYP-D3(BJ)": 10.43, "CCSD(T)": 10.51}, "agreement": "They agree on its sign, and span 0.49 eV (5% of ωB97M-V's).", "of_which_eV": {"spin–orbit": 0.0}}, "adiabatic_ionisation_energy": {"eV": {"ωB97M-V": 9.77, "PBE0-D3(BJ)": 9.63, "r²SCAN-D4": 9.55, "B2GP-PLYP-D3(BJ)": 9.72, "CCSD(T)": 9.79}, "agreement": "They agree on its sign, and span 0.24 eV (2% of ωB97M-V's).", "of_which_eV": {"zero-point": -0.02, "spin–orbit": 0.0}}, "the_ion's_relaxation_from_the_neutral's_structure_in_ωB97M-V_eV": -0.71, "the_orbital_that_is_emptied_in_ωB97M-V": {"percent_on": {"N 2p": 77, "Cl 3p": 16, "Zr 4d": 6}, "rms_radius_Å": 1.7, "without_that_electron_it_is_a": "doublet"}}, "attachment": {"vertical_electron_affinity": {"eV": {"ωB97M-V": 0.57, "PBE0-D3(BJ)": 0.56, "r²SCAN-D4": 0.46, "B2GP-PLYP-D3(BJ)": 0.43, "CCSD(T)": 0.47}, "agreement": "They agree on its sign, and span 0.14 eV (25% of ωB97M-V's).", "of_which_eV": {"spin–orbit": 0.0}}, "adiabatic_electron_affinity": {"eV": {"ωB97M-V": 1.1, "PBE0-D3(BJ)": 1.02, "r²SCAN-D4": 0.97, "B2GP-PLYP-D3(BJ)": 0.96, "CCSD(T)": 1.01}, "agreement": "They agree on its sign, and span 0.14 eV (13% of ωB97M-V's).", "of_which_eV": {"zero-point": 0.04, "spin–orbit": 0.0}}, "anion's_vertical_detachment_energy": {"eV": {"ωB97M-V": 1.67, "PBE0-D3(BJ)": 1.61, "r²SCAN-D4": 1.5, "B2GP-PLYP-D3(BJ)": 1.53, "CCSD(T)": 1.57}, "agreement": "They agree on its sign, and span 0.17 eV (10% of ωB97M-V's).", "of_which_eV": {"spin–orbit": 0.0}}, "the_ion's_relaxation_from_the_neutral's_structure_in_ωB97M-V_eV": -0.49, "the_extra_electron's_orbital_in_the_relaxed_anion_in_ωB97M-V": {"percent_on": {"Zr 4d": 73, "Cl 3p": 11, "Zr 5s": 6, "beyond the free atoms' filled and partly filled shells": 8}, "rms_radius_Å": 1.6, "without_that_electron_it_is_a": "singlet"}}, "breaking": {"a_threshold_is": "The least energy that an electron has to bring, for two parts at rest in their lowest forms. An ion can appear later than that, since no barrier or rate of breaking is calculated, and attachment happens only at the molecule's resonances, which aren't calculated either. A negative threshold means that the step gives out energy. To break a bond into neutrals or an ion pair, an electron usually has to excite the molecule first, which can take several eV more than the energy given. Only the breaks that are listed were calculated, and another, such as one within a ligand or the loss of H2 or HX, may need less.", "breaks": [{"parts": [{"species": "ZrCl2(NH2)", "name": "amidodichlorozirconium", "spins": {"ZrCl2(NH2)": "doublet", "ZrCl2(NH2)⁺": "singlet", "ZrCl2(NH2)⁻": "singlet"}, "in_ωB97M-V_eV": {"adiabatic ionisation energy": 7.15, "adiabatic electron affinity": 0.92}}, {"species": "Cl", "name": "chlorine atom", "spins": {"Cl": "doublet", "Cl⁺": "triplet", "Cl⁻": "singlet"}, "in_ωB97M-V_eV": {"adiabatic ionisation energy": 12.99, "adiabatic electron affinity": 3.59}}], "thresholds": [{"bond dissociation energy at 0 K": "ZrCl3(NH2) → ZrCl2(NH2) + Cl", "eV": {"ωB97M-V": 4.95, "PBE0-D3(BJ)": 4.92, "r²SCAN-D4": 4.99, "B2GP-PLYP-D3(BJ)": 5.0, "CCSD(T)": 4.95}, "agreement": "They agree on its sign, and span 0.08 eV (2% of ωB97M-V's).", "of_which_eV": {"zero-point": -0.04, "spin–orbit": -0.04}}, {"dissociative ionisation": "e⁻ + ZrCl3(NH2) → ZrCl2(NH2)⁺ + Cl + 2 e⁻", "eV": {"ωB97M-V": 12.09, "PBE0-D3(BJ)": 12.03, "r²SCAN-D4": 12.07, "B2GP-PLYP-D3(BJ)": 12.11, "CCSD(T)": 12.12}, "agreement": "They agree on its sign, and span 0.09 eV (1% of ωB97M-V's).", "of_which_eV": {"zero-point": -0.01, "spin–orbit": -0.04}, "dissociation_energy_of_ZrCl3(NH2)⁺_into_these_in_ωB97M-V_eV": 2.32}, {"dissociative ionisation": "e⁻ + ZrCl3(NH2) → ZrCl2(NH2) + Cl⁺ + 2 e⁻", "eV": {"ωB97M-V": 17.93, "PBE0-D3(BJ)": 17.9, "r²SCAN-D4": 18.01, "B2GP-PLYP-D3(BJ)": 17.89, "CCSD(T)": 17.85}, "agreement": "They agree on its sign, and span 0.16 eV (1% of ωB97M-V's).", "of_which_eV": {"zero-point": -0.04, "spin–orbit": -0.01}, "dissociation_energy_of_ZrCl3(NH2)⁺_into_these_in_ωB97M-V_eV": 8.16}, {"dissociative attachment": "e⁻ + ZrCl3(NH2) → ZrCl2(NH2)⁻ + Cl", "eV": {"ωB97M-V": 4.02, "PBE0-D3(BJ)": 4.18, "r²SCAN-D4": 4.19, "B2GP-PLYP-D3(BJ)": 4.1, "CCSD(T)": 3.93}, "agreement": "They agree on its sign, and span 0.26 eV (6% of ωB97M-V's).", "of_which_eV": {"zero-point": -0.08, "spin–orbit": -0.04}, "dissociation_energy_of_ZrCl3(NH2)⁻_into_these_in_ωB97M-V_eV": 5.13}, {"dissociative attachment": "e⁻ + ZrCl3(NH2) → ZrCl2(NH2) + Cl⁻", "eV": {"ωB97M-V": 1.36, "PBE0-D3(BJ)": 1.4, "r²SCAN-D4": 1.41, "B2GP-PLYP-D3(BJ)": 1.49, "CCSD(T)": 1.43}, "agreement": "They agree on its sign, and span 0.13 eV (10% of ωB97M-V's).", "of_which_eV": {"zero-point": -0.04, "spin–orbit": 0.0}, "dissociation_energy_of_ZrCl3(NH2)⁻_into_these_in_ωB97M-V_eV": 2.46}, {"ion pair": "e⁻ + ZrCl3(NH2) → ZrCl2(NH2)⁺ + Cl⁻ + e⁻", "eV": {"ωB97M-V": 8.51, "PBE0-D3(BJ)": 8.51, "r²SCAN-D4": 8.5, "B2GP-PLYP-D3(BJ)": 8.61, "CCSD(T)": 8.59}, "agreement": "They agree on its sign, and span 0.11 eV (1% of ωB97M-V's).", "of_which_eV": {"zero-point": -0.01, "spin–orbit": 0.0}}]}, {"parts": [{"species": "ZrCl3", "name": "zirconium trichloride", "spins": {"ZrCl3": "doublet", "ZrCl3⁺": "singlet", "ZrCl3⁻": "singlet"}, "in_ωB97M-V_eV": {"adiabatic ionisation energy": 7.89, "adiabatic electron affinity": 1.42}}, {"species": "NH2", "name": "amino radical", "spins": {"NH2": "doublet", "NH2⁺": "triplet", "NH2⁻": "singlet"}, "in_ωB97M-V_eV": {"adiabatic ionisation energy": 11.11, "adiabatic electron affinity": 0.67}}], "thresholds": [{"bond dissociation energy at 0 K": "ZrCl3(NH2) → ZrCl3 + NH2", "eV": {"ωB97M-V": 4.23, "PBE0-D3(BJ)": 4.16, "r²SCAN-D4": 4.12, "B2GP-PLYP-D3(BJ)": 4.28, "CCSD(T)": 4.27}, "agreement": "They agree on its sign, and span 0.16 eV (4% of ωB97M-V's).", "of_which_eV": {"zero-point": -0.15, "spin–orbit": 0.0}}, {"dissociative ionisation": "e⁻ + ZrCl3(NH2) → ZrCl3⁺ + NH2 + 2 e⁻", "eV": {"ωB97M-V": 12.12, "PBE0-D3(BJ)": 11.97, "r²SCAN-D4": 11.89, "B2GP-PLYP-D3(BJ)": 12.1, "CCSD(T)": 12.16}, "agreement": "They agree on its sign, and span 0.27 eV (2% of ωB97M-V's).", "of_which_eV": {"zero-point": -0.13, "spin–orbit": 0.0}, "dissociation_energy_of_ZrCl3(NH2)⁺_into_these_in_ωB97M-V_eV": 2.35}, {"dissociative ionisation": "e⁻ + ZrCl3(NH2) → ZrCl3 + NH2⁺ + 2 e⁻", "eV": {"ωB97M-V": 15.34, "PBE0-D3(BJ)": 15.26, "r²SCAN-D4": 15.2, "B2GP-PLYP-D3(BJ)": 15.36, "CCSD(T)": 15.4}, "agreement": "They agree on its sign, and span 0.20 eV (1% of ωB97M-V's).", "of_which_eV": {"zero-point": -0.21, "spin–orbit": 0.0}, "dissociation_energy_of_ZrCl3(NH2)⁺_into_these_in_ωB97M-V_eV": 5.57}, {"dissociative attachment": "e⁻ + ZrCl3(NH2) → ZrCl3⁻ + NH2", "eV": {"ωB97M-V": 2.81, "PBE0-D3(BJ)": 2.87, "r²SCAN-D4": 2.84, "B2GP-PLYP-D3(BJ)": 2.98, "CCSD(T)": 2.82}, "agreement": "They agree on its sign, and span 0.17 eV (6% of ωB97M-V's).", "of_which_eV": {"zero-point": -0.17, "spin–orbit": 0.0}, "dissociation_energy_of_ZrCl3(NH2)⁻_into_these_in_ωB97M-V_eV": 3.92}, {"dissociative attachment": "e⁻ + ZrCl3(NH2) → ZrCl3 + NH2⁻", "eV": {"ωB97M-V": 3.56, "PBE0-D3(BJ)": 3.62, "r²SCAN-D4": 3.59, "B2GP-PLYP-D3(BJ)": 3.63, "CCSD(T)": 3.55}, "agreement": "They agree on its sign, and span 0.08 eV (2% of ωB97M-V's).", "of_which_eV": {"zero-point": -0.16, "spin–orbit": 0.0}, "dissociation_energy_of_ZrCl3(NH2)⁻_into_these_in_ωB97M-V_eV": 4.67}, {"ion pair": "e⁻ + ZrCl3(NH2) → ZrCl3⁺ + NH2⁻ + e⁻", "eV": {"ωB97M-V": 11.45, "PBE0-D3(BJ)": 11.43, "r²SCAN-D4": 11.36, "B2GP-PLYP-D3(BJ)": 11.46, "CCSD(T)": 11.43}, "agreement": "They agree on its sign, and span 0.10 eV (1% of ωB97M-V's).", "of_which_eV": {"zero-point": -0.15, "spin–orbit": 0.0}}]}], "notes": ["In ωB97M-V the lowest dissociative ionisation here is e⁻ + ZrCl3(NH2) → ZrCl2(NH2)⁺ + Cl + 2 e⁻, at 12.09 eV. Another is lower in PBE0-D3(BJ), r²SCAN-D4 and B2GP-PLYP-D3(BJ).", "In ωB97M-V the lowest dissociative attachment here is e⁻ + ZrCl3(NH2) → ZrCl2(NH2) + Cl⁻, at 1.36 eV. It's the lowest in the other methods too."]}, "structures": [{"species": "ZrCl3(NH2)", "spin": "singlet", "in_ωB97X-D3(BJ)": {"parts": [{"part": "Zr", "count": 1, "Hirshfeld_charge_e": 0.67}, {"part": "Cl", "count": 3, "distances_Å": {"Zr–Cl": 2.333}, "Hirshfeld_charge_e": -0.19}, {"part": "NH2", "count": 1, "distances_Å": {"Zr–N": 1.992}, "Hirshfeld_charge_e": -0.1}], "angles_degrees": {"Cl–Zr–Cl": [109, 114], "Cl–Zr–N": [107, 109]}, "zero_point_energy_eV": 0.766, "harmonic_wavenumbers_cm⁻¹": "43 95 110 126 150 155 388 417 422 500 502 686 1541 3563 3654", "atoms_Å": "Zr 0.000 0.000 0.000; Cl 0.426 -2.227 -0.551; Cl -0.816 1.293 -1.762; Cl 1.951 0.978 0.847; N -1.396 -0.007 1.421; H -1.535 -0.747 2.096; H -2.065 0.734 1.588"}}, {"species": "ZrCl3(NH2)⁺", "spin": "doublet", "⟨S²⟩_in_ωB97M-V": 0.75, "starts_relaxed": {"by the learned potential": 24, "by DFT": 8}, "in_ωB97X-D3(BJ)": {"parts": [{"part": "Zr", "count": 1, "Hirshfeld_charge_e": 0.8, "Hirshfeld_spin": 0.03}, {"part": "Cl", "count": 3, "distances_Å": {"Zr–Cl": 2.276}, "Hirshfeld_charge_e": -0.06, "Hirshfeld_spin": 0.03}, {"part": "NH2", "count": 1, "distances_Å": {"Zr–N": 2.275}, "Hirshfeld_charge_e": 0.4, "Hirshfeld_spin": 0.93}], "angles_degrees": {"Cl–Zr–Cl": [115, 116], "Cl–Zr–N": [101, 103, 104]}, "zero_point_energy_eV": 0.749, "harmonic_wavenumbers_cm⁻¹": "61 71 79 90 100 102 416 436 474 479 576 695 1549 3436 3520", "atoms_Å": "Zr 0.000 0.000 0.000; Cl -0.344 -1.983 1.062; Cl -1.848 0.903 -0.973; Cl 1.920 0.129 -1.215; N 0.392 1.382 1.765; H -0.324 1.898 2.286; H 1.309 1.577 2.178"}}, {"species": "ZrCl3(NH2)⁻", "spin": "doublet", "⟨S²⟩_in_ωB97M-V": 0.75, "starts_relaxed": {"by the learned potential": 24, "by DFT": 8}, "in_ωB97X-D3(BJ)": {"parts": [{"part": "Zr", "count": 1, "Hirshfeld_charge_e": 0.37, "Hirshfeld_spin": 0.83}, {"part": "Cl", "count": 3, "distances_Å": {"Zr–Cl": 2.448}, "Hirshfeld_charge_e": -0.36, "Hirshfeld_spin": 0.04}, {"part": "NH2", "count": 1, "distances_Å": {"Zr–N": 2.065}, "Hirshfeld_charge_e": -0.27, "Hirshfeld_spin": 0.04}], "angles_degrees": {"Cl–Zr–Cl": [103, 126], "Cl–Zr–N": [101, 103, 124]}, "zero_point_energy_eV": 0.728, "harmonic_wavenumbers_cm⁻¹": "39 61 90 92 108 174 307 329 333 406 488 592 1555 3528 3635", "atoms_Å": "Zr 0.000 0.000 0.000; Cl 0.819 -2.127 -0.895; Cl -1.138 0.996 -1.935; Cl 1.985 0.908 1.129; N -1.419 0.159 1.492; H -1.968 -0.576 1.915; H -1.681 1.041 1.921"}}], "notes_on_the_results": {"doubts": ["The methods disagree on the spin of ZrCl3⁻: the triplet is lower in PBE0-D3(BJ), by up to 0.02 eV. The relaxed ZrCl3⁻ is taken as the singlet in every method.", "In the reference determinant of B2GP-PLYP-D3(BJ), ZrCl3⁻ is a mixture of spins (⟨S²⟩ is 0.62, against 0.00 for a pure singlet), which makes B2GP-PLYP-D3(BJ) less sure."]}, "run_times": ["ωB97X-D3(BJ) relaxations of a neutral species, with its vibrations, and its single points in four functionals and with spin–orbit coupling, and its ions at that structure, its Hartree–Fock orbitals and its dipole in small fields, in PySCF (7 atoms): 391 s on 8 vCPUs (AMD EPYC).", "CCSD(T) in a quadruple-zeta basis, in PySCF, 18 runs (4 to 7 atoms): 79 to 3,415 s each on 16 vCPUs (AMD EPYC, Intel Xeon).", "search over the ions' shapes, conformers and spins, with the learned potential OrbMol-v2, 4 runs (3 to 7 atoms): 16 to 35 s each on 4 vCPUs (AMD EPYC, Intel Xeon).", "ωB97X-D3(BJ) relaxations of a cation, with its vibrations, and its single points in four functionals and with spin–orbit coupling, in PySCF (7 atoms): 723 s on 8 vCPUs (AMD EPYC).", "ωB97X-D3(BJ) relaxations of an anion, with its vibrations, and its single points in four functionals and with spin–orbit coupling, in PySCF (7 atoms): 1,312 s on 8 vCPUs (Intel Xeon).", "ωB97X-D3(BJ) relaxations of a neutral species, with its vibrations, and its single points in four functionals and with spin–orbit coupling, and its ions at that structure, its Hartree–Fock orbitals and its dipole in small fields, in PySCF, 4 runs (1 to 6 atoms): 20 to 648 s each on 4 vCPUs (AMD EPYC).", "ωB97X-D3(BJ) relaxations of a cation, with its vibrations, and its single points in four functionals and with spin–orbit coupling, in PySCF, 4 runs (1 to 6 atoms): 14 to 689 s each on 4 vCPUs (AMD EPYC).", "ωB97X-D3(BJ) relaxations of an anion, with its vibrations, and its single points in four functionals and with spin–orbit coupling, in PySCF, 4 runs (1 to 6 atoms): 13 to 1,839 s each on 4 vCPUs (AMD EPYC).", "CCSD(T) in a quadruple-zeta basis, in PySCF, 6 runs (1 to 3 atoms): 6 to 10 s each on 4 vCPUs (AMD EPYC)."]}